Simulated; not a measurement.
{"material": "amorphous SiO₂/largely crystalline HfO₂ with an oxide layer of Be, at 10.9×10¹⁴ cations/cm²", "family": "thinner and thicker dipole layers between amorphous silica and largely crystalline hafnia", "design": {"dopant": "Be", "codopant": null, "share": 50, "cations": 12}, "added_cations_1e14_per_cm2": {"Be": 10.88}, "method": "Learned potentials made this structure. NEP89 quenched the two films, and PET-MAD relaxed them, and then, with every mass set to 25 u, melted the middle of the stack at 5000 K, held it at 3200 K for 4.5 ps, cooled it to 1400 K in 9 ps and then to 100 K, and relaxed it. r²SCAN at 500 eV (PAW, Γ point, dipole correction) then relaxed it for up to 12 steps, towards 0.12 eV/Å. Atoms tagged 0 stayed where the potentials put them, and those tagged 2 moved as one body. The undoped stacks' and crystalline oxides' values were calculated beforehand in the DFT code, with the same PAW files. A threshold shift is the vacuum step of a blank, which is the same stack with a layer of HfO₂, less this stack's. The blank's layer has as many cations as this one. What HSE06 adds to the blank is taken from a blank with eight. No cell was tested for whether bonds still join the silica to the hafnia.", "check_against_measurements": "At this dose the method failed its check. With La, Al and Y, mean shifts from the blank were 0.37 V off, where predicting no shift gives 0.29, though the three came out in the measured order. From the stack with no layer, which wasn't the check's zero, they were 0.20 V off. The measured values were interpolated or scaled from other doses, and the other elements and quantities are unchecked at this one. No measured shift was compared for Be.", "limits": "There is no silicon channel, gate metal or fixed charge, and the layer was put at the interface by hand. The potentials have no explicit long-range electrostatics. PET-MAD's energies favour large dipoles more than r²SCAN's do, so it probably exaggerates differences between layers. The slab's free faces can set its gap. The melt's height is fixed by an assumed volume for each oxide, which the added thickness mostly repeats.", "note": "This is one small glass. Its step scatters from glass to glass by 0.6 to 1.2 V, depending on the layer, so only the mean of many is a prediction. A state's shares are as the DFT code divides it among the atoms, and another division would give other shares.", "zero_of_the_shifts": "The blank only adds HfO₂ to HfO₂, which should shift nothing, yet its vacuum step lies 0.41 ± 0.05 V from that of the stack with no layer, for an unknown cause. So the zero of these shifts is unsure by about that much, and those from the blank were mostly more negative than the measured ones. This layer's mean shift is negative from the blank and positive from the stack with no layer, so the calculation doesn't show which way it moves a threshold.", "threshold_shift_of_all_cells_V": {"mean": -0.054, "standard_error": 0.084, "cells": 128, "mean_from_the_stack_with_no_layer": 0.356}, "r2SCAN": {"vacuum_step_hafnia_less_silica_eV": -0.852, "slab_gap_eV": 4.083, "highest_filled_state_shares": {"O": 0.94, "Si": 0.0, "Hf": 0.03, "Be": 0.03}, "lowest_empty_state_shares": {"O": 0.39, "Si": 0.0, "Hf": 0.6, "Be": 0.0}, "threshold_shift_V": -1.277, "largest_force_left_eV_per_angstrom": 0.082, "dopants": {"Be": {"effective_coordination_number": 3.09, "oxygen_bond_angstrom": 1.574, "share_of_its_oxygens_on_Si": 0.43, "share_of_its_oxygens_on_Hf": 0.57}}, "Si_O_Si_bridges": 42, "oxygens_on_one_Si": 12, "O_O_bonds": 0}, "structure_from_the_learned_potentials": {"cell_angstrom": [10.5, 10.5, 28.0], "elements": "O Si O O O O O O O O O O O Si Si Si O O Si Si O O O O Si Si O Si Si O Si O Si O O O O Si O Si Si O O O Si O O O O O Si O O O O O O O Si O Si O Si O O Si Si Si Si O O O O Hf O O O Hf O O O Hf O O Hf O O Hf Hf O O Hf O O O O Hf O O O O Hf Hf O Hf O Hf Hf O Hf O O O Hf O O Hf O O Hf O O O Hf Hf O Hf O O O O Hf Hf O O Hf O O O O O Hf O O Be Be O O Be O Be Be O Be O Be Be O O O Be O O Be Be Be O O", "tags": "100110001110111100110010000011100110110001111101011010011110000111001100121121222111221122211111122121222221211212221121221121112212211221112221111111111111111111111111", "positions_angstrom": [[6.778, 9.102, 12.996], [8.002, 7.991, 5.986], [7.133, 3.147, 7.357], [7.762, 6.679, 9.449], [1.007, 3.91, 12.367], [8.863, 3.274, 5.449], [6.727, 7.056, 5.599], [1.797, 2.548, 8.436], [3.213, 6.482, 10.86], [4.356, 4.656, 12.805], [0.853, 5.429, 10.221], [3.029, 1.208, 6.522], [8.372, 10.29, 11.299], [6.794, 10.107, 11.742], [8.462, 4.129, 12.82], [1.877, 2.26, 15.532], [7.755, 9.486, 5.324], [6.931, 1.698, 5.1], [4.532, 4.554, 11.269], [1.886, 10.334, 10.308], [6.109, 5.636, 7.732], [7.339, 0.576, 7.46], [1.11, 8.958, 14.267], [2.779, 5.827, 8.338], [5.842, 5.8, 6.145], [6.678, 1.872, 8.227], [9.803, 2.257, 7.905], [6.895, 0.259, 5.902], [4.617, 9.089, 9.498], [9.266, 2.707, 12.838], [0.393, 5.35, 11.806], [10.271, 7.116, 8.117], [10.006, 3.238, 6.586], [0.921, 0.252, 9.029], [4.925, 2.88, 10.981], [5.298, 10.439, 5.904], [5.626, 5.337, 10.355], [6.479, 2.415, 11.264], [10.113, 4.796, 7.032], [2.876, 5.554, 6.738], [8.895, 7.682, 8.776], [7.071, 2.074, 9.776], [7.09, 3.685, 12.033], [5.725, 9.769, 10.49], [9.663, 9.283, 11.363], [0.9, 1.207, 12.877], [8.03, 8.326, 7.571], [3.155, 4.092, 10.335], [1.516, 6.285, 6.153], [3.409, 8.587, 12.616], [0.231, 2.456, 12.178], [4.183, 9.732, 8.07], [6.398, 1.112, 12.187], [0.881, 2.665, 5.937], [4.234, 6.1, 6.014], [9.478, 8.515, 9.975], [2.28, 2.144, 17.216], [3.033, 9.054, 10.145], [2.413, 5.521, 9.866], [3.01, 3.944, 6.544], [10.464, 6.344, 6.693], [6.355, 4.455, 5.33], [4.367, 0.51, 7.108], [9.278, 5.161, 11.834], [0.064, 2.259, 10.523], [6.195, 6.328, 9.199], [2.219, 2.569, 6.856], [7.271, 3.165, 5.744], [0.439, 1.828, 9.018], [5.212, 7.63, 9.196], [9.401, 7.14, 5.687], [5.075, 1.674, 8.01], [3.759, 9.045, 15.805], [9.189, 10.124, 22.472], [4.104, 10.002, 18.522], [1.658, 9.583, 17.818], [5.689, 8.661, 21.078], [9.346, 6.27, 18.663], [2.189, 0.884, 20.892], [2.19, 3.409, 21.08], [7.439, 0.918, 22.848], [1.112, 5.612, 15.674], [0.722, 3.423, 15.658], [10.205, 5.336, 17.121], [7.438, 7.542, 21.368], [3.937, 6.168, 22.84], [10.168, 6.881, 14.876], [4.014, 3.597, 16.954], [2.189, 10.126, 22.473], [3.94, 8.976, 22.9], [9.187, 0.878, 20.889], [5.632, 0.78, 18.73], [7.216, 2.193, 19.212], [7.62, 5.239, 18.017], [7.907, 1.542, 16.609], [7.446, 7.474, 19.226], [7.19, 3.291, 17.484], [3.939, 0.918, 22.843], [2.189, 8.659, 21.081], [3.211, 3.031, 15.007], [5.69, 6.135, 20.887], [3.331, 8.305, 17.548], [3.939, 2.293, 21.373], [9.189, 3.404, 21.084], [5.689, 4.878, 22.469], [7.436, 3.728, 22.898], [3.937, 7.544, 21.37], [0.63, 3.574, 17.886], [7.438, 8.976, 22.895], [3.144, 7.875, 14.354], [3.93, 1.963, 19.286], [0.44, 3.725, 22.898], [5.442, 2.056, 17.164], [5.69, 10.127, 22.472], [9.19, 8.655, 21.08], [0.436, 6.166, 22.848], [9.026, 1.122, 18.601], [4.013, 7.265, 19.254], [9.192, 6.128, 20.887], [2.338, 0.72, 18.77], [2.183, 6.132, 20.89], [3.94, 3.728, 22.898], [0.47, 4.722, 19.455], [0.156, 8.936, 16.284], [0.438, 7.539, 21.374], [1.506, 0.752, 15.239], [5.781, 6.228, 18.709], [1.723, 7.415, 16.469], [0.44, 8.975, 22.9], [7.438, 6.169, 22.84], [5.096, 6.987, 17.003], [2.188, 4.876, 22.471], [7.438, 2.291, 21.374], [0.592, 7.204, 19.313], [2.353, 4.767, 17.338], [0.439, 2.29, 21.372], [5.689, 3.41, 21.078], [2.765, 5.806, 14.571], [5.324, 4.343, 18.284], [0.538, 1.794, 19.177], [5.692, 0.884, 20.891], [9.189, 4.876, 22.472], [0.437, 0.916, 22.844], [7.453, 10.123, 18.604], [5.208, 6.279, 15.618], [3.86, 4.586, 14.271], [8.316, 4.844, 14.243], [0.765, 9.692, 11.309], [8.0, 8.688, 18.37], [9.22, 8.065, 17.562], [0.195, 7.733, 13.515], [8.668, 6.313, 14.593], [4.943, 4.734, 15.565], [3.451, 2.453, 10.474], [9.196, 3.06, 17.991], [8.783, 0.44, 16.008], [6.358, 7.832, 13.883], [9.476, 8.491, 12.759], [2.806, 1.112, 10.631], [9.026, 9.74, 15.075], [1.151, 0.085, 13.915], [5.094, 7.16, 14.356], [9.929, 0.181, 17.133], [3.045, 7.901, 11.377], [1.414, 5.916, 19.564], [8.368, 8.805, 13.953], [0.897, 6.651, 12.588], [7.703, 7.467, 14.497]]}, "structure_after_r2SCAN": {"cell_angstrom": [10.5, 10.5, 28.0], "elements": "O Si O O O O O O O O O O O Si Si Si O O Si Si O O O O Si Si O Si Si O Si O Si O O O O Si O Si Si O O O Si O O O O O Si O O O O O O O Si O Si O Si O O Si Si Si Si O O O O Hf O O O Hf O O O Hf O O Hf O O Hf Hf O O Hf O O O O Hf O O O O Hf Hf O Hf O Hf Hf O Hf O O O Hf O O Hf O O Hf O O O Hf Hf O Hf O O O O Hf Hf O O Hf O O O O O Hf O O Be Be O O Be O Be Be O Be O Be Be O O O Be O O Be Be Be O O", "tags": "100110001110111100110010000011100110110001111101011010011110000111001100121121222111221122211111122121222221211212221121221121112212211221112221111111111111111111111111", "positions_angstrom": [[6.717, 9.109, 12.945], [8.002, 7.991, 5.986], [7.133, 3.147, 7.357], [7.756, 6.689, 9.453], [0.997, 4.0, 12.332], [8.863, 3.274, 5.449], [6.727, 7.056, 5.599], [1.797, 2.548, 8.436], [3.205, 6.433, 10.856], [4.34, 4.638, 12.773], [0.822, 5.439, 10.163], [3.029, 1.208, 6.522], [8.306, 10.304, 11.228], [6.736, 10.125, 11.706], [8.451, 4.162, 12.799], [1.765, 2.315, 15.436], [7.755, 9.486, 5.324], [6.931, 1.698, 5.1], [4.5, 4.564, 11.236], [1.858, 10.328, 10.294], [6.109, 5.636, 7.732], [7.339, 0.576, 7.46], [1.061, 9.022, 14.162], [2.779, 5.827, 8.338], [5.842, 5.8, 6.145], [6.678, 1.872, 8.227], [9.803, 2.257, 7.905], [6.895, 0.259, 5.902], [4.566, 9.074, 9.497], [9.289, 2.758, 12.824], [0.366, 5.421, 11.751], [10.271, 7.116, 8.117], [10.006, 3.238, 6.586], [0.893, 0.26, 9.018], [4.916, 2.885, 10.954], [5.298, 10.439, 5.904], [5.616, 5.32, 10.325], [6.464, 2.426, 11.253], [10.113, 4.796, 7.032], [2.876, 5.554, 6.738], [8.895, 7.682, 8.776], [7.068, 2.075, 9.773], [7.099, 3.69, 12.0], [5.652, 9.802, 10.471], [9.613, 9.322, 11.331], [0.972, 1.298, 12.8], [8.03, 8.326, 7.571], [3.13, 4.064, 10.305], [1.516, 6.285, 6.153], [3.362, 8.616, 12.531], [0.247, 2.534, 12.142], [4.183, 9.732, 8.07], [6.367, 1.128, 12.179], [0.881, 2.665, 5.937], [4.234, 6.1, 6.014], [9.483, 8.533, 9.953], [2.16, 2.211, 17.111], [2.956, 9.01, 10.088], [2.388, 5.492, 9.849], [3.01, 3.944, 6.544], [10.464, 6.344, 6.693], [6.355, 4.455, 5.33], [4.367, 0.51, 7.108], [9.255, 5.214, 11.822], [0.059, 2.319, 10.498], [6.189, 6.333, 9.196], [2.219, 2.569, 6.856], [7.271, 3.165, 5.744], [0.437, 1.838, 9.013], [5.197, 7.627, 9.204], [9.401, 7.14, 5.687], [5.075, 1.674, 8.01], [3.714, 9.128, 15.681], [9.071, 10.217, 22.334], [3.987, 10.107, 18.398], [1.561, 9.672, 17.685], [5.571, 8.754, 20.94], [9.229, 6.364, 18.515], [2.071, 0.977, 20.754], [2.072, 3.502, 20.942], [7.322, 1.011, 22.71], [1.058, 5.682, 15.6], [0.625, 3.492, 15.554], [10.104, 5.422, 16.997], [7.32, 7.635, 21.23], [3.82, 6.261, 22.701], [10.131, 6.912, 14.732], [3.9, 3.632, 16.911], [2.072, 10.219, 22.335], [3.822, 9.069, 22.761], [9.069, 0.971, 20.751], [5.534, 0.865, 18.603], [7.094, 2.284, 19.071], [7.498, 5.335, 17.859], [7.82, 1.647, 16.458], [7.337, 7.571, 19.077], [7.08, 3.38, 17.314], [3.822, 1.011, 22.705], [2.072, 8.752, 20.943], [3.112, 3.071, 14.926], [5.572, 6.228, 20.749], [3.254, 8.406, 17.429], [3.821, 2.386, 21.234], [9.071, 3.497, 20.945], [5.571, 4.97, 22.33], [7.318, 3.821, 22.76], [3.82, 7.638, 21.232], [0.5, 3.657, 17.785], [7.32, 9.069, 22.757], [3.107, 7.91, 14.274], [3.81, 2.08, 19.131], [0.322, 3.818, 22.76], [5.351, 2.122, 17.036], [5.572, 10.22, 22.334], [9.073, 8.748, 20.942], [0.318, 6.259, 22.71], [8.904, 1.227, 18.478], [3.92, 7.375, 19.127], [9.075, 6.221, 20.749], [2.228, 0.805, 18.654], [2.066, 6.226, 20.751], [3.822, 3.82, 22.76], [0.343, 4.8, 19.348], [0.098, 9.064, 16.182], [0.321, 7.632, 21.235], [1.366, 0.8, 15.179], [5.673, 6.303, 18.578], [1.671, 7.5, 16.342], [0.322, 9.068, 22.762], [7.321, 6.262, 22.702], [4.964, 7.031, 16.876], [2.071, 4.97, 22.333], [7.32, 2.384, 21.236], [0.481, 7.288, 19.172], [2.248, 4.838, 17.274], [0.322, 2.383, 21.234], [5.571, 3.503, 20.94], [2.706, 5.83, 14.479], [5.212, 4.419, 18.199], [0.417, 1.881, 19.056], [5.574, 0.977, 20.753], [9.071, 4.969, 22.334], [0.319, 1.009, 22.706], [7.34, 10.206, 18.448], [5.127, 6.28, 15.522], [3.787, 4.584, 14.219], [8.263, 4.879, 14.213], [0.713, 9.747, 11.305], [7.897, 8.773, 18.211], [9.13, 8.16, 17.423], [0.16, 7.795, 13.428], [8.625, 6.356, 14.544], [4.871, 4.74, 15.508], [3.451, 2.432, 10.473], [9.068, 3.162, 17.878], [8.689, 0.521, 15.9], [6.316, 7.854, 13.846], [9.406, 8.527, 12.713], [2.824, 1.078, 10.579], [8.958, 9.829, 14.965], [1.129, 0.136, 13.822], [5.043, 7.164, 14.258], [9.816, 0.267, 17.044], [2.951, 7.862, 11.341], [1.29, 5.993, 19.43], [8.306, 8.842, 13.905], [0.882, 6.772, 12.442], [7.654, 7.507, 14.474]]}, "run_times": ["melt and quench of 2 cells with the learned potential PET-MAD, 64 runs (168 atoms): 2,757 to 4,748 s each on 4 vCPUs (AMD EPYC, Intel Xeon).", "r²SCAN relaxation, 128 runs (168 atoms): 110 to 756 s each on 16 vCPUs (AMD EPYC, Intel Xeon).", "HSE06 single point, 4 runs (168 atoms): 396 to 638 s each on 16 vCPUs (AMD EPYC, Intel Xeon)."]}